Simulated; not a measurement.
{"formula": "ScCoAs", "space_group": "Pnma", "property": "relaxed structure and formation energy", "method": {"name": "r²SCAN", "program": "dft", "known_error": "On magnetic metals in our tests, it missed measured formation enthalpies by 0.08 eV per atom and volumes by 2% on average. Its competing phases and elements may have used any of our builds. Put on one zero, their energies agreed within 0.13 meV per atom in nine of ten, but about one magnetic run in fifty ended in another state."}, "notes": ["A learned potential took the relaxation's first steps, and DFT finished it. No distortion of lower symmetry was looked for, except any that an order of spins or orbitals brings, so the crystal may be unstable against one.", "The hull is built from a list of measured and predicted phases of these elements, in the same method. Most of those were relaxed by a learned potential and then loosely by DFT, which in a few left the potential's cell as it was.", "In our tests the cohesive energies of 22 transition metals missed by 0.4 eV per atom on average, and a compound carries its elements' errors in proportion.", "The states at the Fermi level are averaged over about 0.1 eV.", "The formation energy is relative to hcp Sc (ferromagnetic in r²SCAN, unlike the real metal; the moments lower that metal by about 40 meV per Sc atom), ferromagnetic fcc Co (lower in r²SCAN than its usual form) and black As (not its usual form).", "Our list of phases has no other structure of this formula, so none was compared.", "r²SCAN puts the magnetic metals Cr, Fe and Co too low in energy beside many of their compounds, so one that has been made can seem unstable, most of all where that element is among its competing phases. In our tests, the formation energies of CoSb, Co₂P, Zr₂Co, HfCo₂, FeGe, FeSi and Cr₃Si lay about 0.1 to 0.2 eV per atom above measured ones, but those of Pt's alloys with Cr or Fe (CrPt₃, FePt, FePt₃ and Fe₃Pt) lay about as far below.", "r²SCAN can give a metal moments that are too large, or that the real one lacks, and can choose the wrong order."], "structure": {"cell": {"a": 6.449, "b": 3.944, "c": 7.106}, "sites": [["Sc", "4c", 0.0086, 0.25, 0.1933], ["Co", "4c", 0.1499, 0.25, 0.5611], ["As", "4c", 0.2764, 0.25, 0.8862]], "relaxed_in": "r²SCAN", "before_relaxation": {"source": "a calculated one from the Open Quantum Materials Database", "space_group": "Pnma", "cell": {"a": 6.433, "b": 3.912, "c": 7.191}, "sites": [["Sc", "4c", 0.015, 0.25, 0.1912], ["Co", "4c", 0.151, 0.25, 0.564], ["As", "4c", 0.2762, 0.25, 0.8862]]}}, "values": {"formation_energy_eV_per_atom": -0.929, "energy_above_hull_meV_per_atom": 133, "cohesive_energy_eV_per_atom": 4.8, "band_gap_eV": 0.0, "states_at_fermi_level_per_eV_per_atom": 0.19, "unenhanced_sommerfeld_coefficient_mJ_per_K2_per_mol_of_atoms": 0.45, "density_g_per_cm3": 6.57, "volume_Å3_per_atom": 15.06, "magnetic_order": "ferromagnetic", "kind_of_order_is_decided_in_this_method": true, "net_moment_μB_per_formula_unit": 0.95, "dimensions_of_bonding": 3, "is_polar": false, "nearest_neighbours_Å": {"Co–As": 2.38, "Sc–As": 2.75}, "neighbours": {"Sc": "5 As (2 at 2.75, 2 at 2.77 and 1 at 2.78 Å), 6 Co at 2.77 to 3.10 Å and 4 Sc (2 at 3.32 and 2 at 3.38 Å) [1 more As at 3.34 Å]", "Co": "4 As (2 at 2.38, 1 at 2.44 and 1 at 2.45 Å), 6 Sc at 2.77 to 3.10 Å and 2 Co at 2.90 Å [CoAs₄ tetrahedron, angles 101 to 115°]", "As": "4 Co (2 at 2.38, 1 at 2.44 and 1 at 2.45 Å) and 5 Sc (2 at 2.75, 2 at 2.77 and 1 at 2.78 Å)"}, "lowest_mixture_of_other_formulas": [{"formula": "ScAs", "space_group": "Fm-3m", "share_of_atoms": 0.667, "formation_energy_eV_per_atom": -1.593, "structure_is_from": "the Materials Project"}, {"formula": "Co", "share_of_atoms": 0.333}], "energy_above_that_mixture_meV_per_atom": 133}, "notes_on_the_results": {"notes": ["Through its 5 As, Sc shares edges with 6 Sc and 6 Co, and corners with 8 Sc (Sc–As–Sc 134 to 138°) and 8 Co. Through its 4 As, Co shares edges with 6 Sc and 2 Co, and corners with 8 Sc and 8 Co (Co–As–Co 112 to 124°).", "The relaxed crystal is itself among the listed phases, one built by analogy with a form of ScCoP.", "It has no gap, as the valence and conduction bands overlap, by at least 0.56 eV."]}, "run_times": {"relaxation_and_ground_state": ["The learned potential PET-OMat, first guess at the structure, which DFT may not use (12 atoms): 9 s on 4 vCPUs (Intel Xeon).", "r²SCAN single point, 2 runs (12 atoms): 13 s (54 k-points, spin-polarised) and 13 s (240 k-points, light settings) on 4 vCPUs (AMD EPYC).", "r²SCAN single point, 20 runs (spin-polarised): from 8 s (12 atoms, 240 k-points, light settings) to 56 s (24 atoms, 120 k-points, light settings) on 16 vCPUs (AMD EPYC), summing to 8.1 min.", "r²SCAN relaxation, 2 runs (spin-polarised): 26 s (12 atoms, 224 k-points, 6 steps) and 38 s (24 atoms, 108 k-points, 5 steps) on 16 vCPUs (AMD EPYC).", "r²SCAN single point with band energies, 5 runs (12 atoms, 480 k-points, spin-polarised): from 19 s (bands at 17 k-points) to 43 s (bands at 326 k-points) on 16 vCPUs (AMD EPYC), summing to 2.6 min.", "Together these used 3.2 vCPU-hours."]}}